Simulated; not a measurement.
{"formula": "HgGa2Se2", "space_group": "R-3m", "property": "refractive index and optical absorption", "method": {"name": "r²SCAN+rVV10 by independent particles, moved to HSE06's gap, without excitons, local fields, phonons or spin–orbit coupling", "program": "dft", "known_error": "In our tests on 54 crystals with direct gaps over 1.2 eV, it missed the refractive index measured below the gap by 3% on average, while Abbe numbers were about a quarter too high, and absorption near the edge was often only half the measured."}, "notes": ["Local fields would lower the index and the absorption most for light polarised perpendicular to its layers. In our tests on four layered semiconductors, that index less the one within the layers was 0.2 to 0.6 too high, so a large birefringence may be half the real one, and a small one many times too small or of the wrong sign. If p, d or f levels of Hg form a band edge, spin–orbit coupling mixes them, which can shrink the spread between polarisations.", "The onsets share the error of HSE06's gap. In our tests on 150 semiconductors to which it gave 1 to 4 eV, HSE06 missed the measured gap by 0.3 eV on average, and was up to about 1 eV too narrow in ionic ones.", "The remaining notes are on the crystal's structure and ground state.", "The gap in r²SCAN+rVV10 is typically 20 to 30% too narrow, by our tests."], "caution": "Some of these results are doubtful; see the notes after them.", "structure": {"cell": {"a": 3.741, "c": 32.622}, "sites": [["Hg", "3a", 0, 0, 0], ["Ga", "6c", 0, 0, 0.4628], ["Se", "6c", 0, 0, 0.2396]], "relaxed_in": "r²SCAN+rVV10", "starting_structure": "a calculated one from the Alexandria database"}, "values": {"refractive_index_at_long_wavelengths": 2.77, "electronic_permittivity": 7.66, "refractive_index_at_589_nm": 3.15, "refractive_index_at_589_nm_by_polarisation": {"across c": 3.11, "along c": 3.23}, "birefringence_at_long_wavelengths": 0.015, "birefringence_at_589_nm": 0.114, "abbe_number": null, "onset_of_direct_absorption_at_1_per_μm_eV": 2.07, "onset_above_band_gap_eV": 0.28, "onset_of_direct_absorption_at_10_per_μm_eV": 2.66, "direct_absorption_at_589_nm_per_μm": 1.1, "efficiency_of_an_ideal_solar_cell_0.5_μm_thick_by_direct_absorption_percent": 19.6}, "ground_state": {"method": "r²SCAN+rVV10", "program": "dft", "energy_above_hull_meV_per_atom": 48, "magnetic_order": "none"}, "notes_on_the_results": {"notes": ["Every transition is moved up by 0.37 eV, which makes the least direct gap 1.85 eV, as in HSE06. The band gap in HSE06 is 1.79 eV, and without phonons nothing is absorbed between the two.", "The transition across r²SCAN+rVV10's least direct gap, at Γ, is allowed: its Kane energy 2|p|²/m is 3.4 eV, as a mean over polarisations (0.00 across c and 10 along c).", "Some polarisation reaches 1 per μm at 1.88 eV, and at 2.26 eV all of them do, a spread of 0.38 eV. By axis, it is first reached at 2.26 eV across c and 1.88 eV along c.", "Up to 9 eV, the mean ε₂, smoothed, has peaks of 13 at 4.8 eV and 14 at 5.6 eV.", "Light of 589 nm lies above the direct gap, so the index there is the real part of a complex one, which we haven't tested and which can change fast with the wavelength. The mean index rises by 0.3326 from 656 to 486 nm, for an Abbe number of 6.5, which doesn't count, since the crystal absorbs at or near those wavelengths.", "Sunlight (AM1.5G) offers 19.9 mA/cm² above the band gap of 1.79 eV, of which a film 500 nm thick on a mirror, with no reflection at its front, absorbs 14.3. With only the radiative loss of a perfect absorber with that gap, a film's efficiency would be 19.6%.", "Spin–orbit coupling, which is left out, narrows the band gap by 0.09 eV, but hardly changes the least direct one.", "The remaining notes are on the crystal's structure and ground state.", "The crystal's relaxation began in space group C2/m with 5 atoms in the primitive cell, and ended within 0.03 Å of the higher symmetry of space group R-3m."]}, "run_times": {"this_property": ["HSE06 single point with band energies (5 atoms, 120 k-points, bands at 2 k-points): 1.8 min on 16 vCPUs (Intel Xeon).", "r²SCAN+rVV10 single point with independent-particle optics, 2 runs (5 atoms, 128 k-points): 8 s (1 k-point for the optics, 9 empty bands) and 4.0 min (25 empty bands) on 4 vCPUs (AMD EPYC).", "Together these used 45 vCPU-minutes."]}}